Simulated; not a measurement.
{"material": "amorphous Zr₇₅Ba₂₅ oxide", "nominal_atomic_percent": {"Ba": 9.09, "O": 63.64, "Zr": 27.27}, "how_its_cells_were_made": "The learned potential PET-MAD-S 1.6 cooled 6 melts of about 99 atoms (starting temperature 3700 to 4500 K) at 82 to 98 K/ps, with its pressure corrected to DFT's, to 45% of their starting temperature, and then to 300 K in a few ps. VASP, in r²SCAN+rVV10 without spin, then relaxed each glass's atoms and volume at 0 K. Springs kept the hot anions from pairing. So fast a quench leaves more disorder than a real glass has, and the composition may really crystallise or unmix.", "cell": "Number 3 of 6. One cell's values scatter about the glass's.", "atoms_in_the_cell": {"Ba": 9, "O": 63, "Zr": 27}, "structure": {"method": "A learned potential's quench, last relaxed in r²SCAN+rVV10 by our DFT code.", "cubic_cell_side_angstrom": 11.374, "positions_angstrom": {"Ba": [[9.44, 0.57, 1.82], [9.9, 7.4, 2.53], [4.31, 2.93, 4.8], [1.84, 0.88, 7.01], [10.07, 9.99, 8.53], [9.4, 1.22, 5.66], [7.43, 4.57, 11.18], [3.01, 8.28, 1.6], [6.43, 10.78, 6.84]], "O": [[11.05, 5.03, 2.17], [3.15, 8.44, 9.73], [8.94, 2.98, 3.43], [2.35, 6.46, 6.59], [1.53, 7.72, 3.8], [10.44, 7.67, 9.8], [1.0, 8.48, 7.99], [2.41, 3.92, 7.37], [8.22, 9.48, 1.79], [9.45, 5.46, 4.52], [7.19, 7.59, 3.98], [8.72, 2.02, 10.96], [0.42, 2.92, 10.78], [3.07, 10.71, 2.44], [10.99, 3.24, 5.79], [5.86, 4.33, 3.2], [11.25, 10.76, 6.25], [3.81, 4.42, 9.49], [10.11, 8.27, 5.08], [2.28, 4.37, 0.23], [3.56, 10.37, 7.95], [7.33, 3.03, 5.72], [7.2, 5.62, 5.87], [5.84, 10.88, 0.03], [10.04, 4.84, 10.74], [4.49, 7.13, 3.67], [0.06, 2.07, 3.21], [1.19, 4.85, 4.61], [7.41, 7.34, 10.55], [5.1, 5.49, 0.79], [5.34, 9.29, 4.92], [8.86, 4.03, 8.48], [4.73, 7.45, 7.4], [3.12, 4.95, 2.87], [3.27, 2.03, 2.16], [0.86, 7.17, 0.6], [5.03, 3.37, 7.4], [11.18, 1.02, 9.08], [4.69, 0.6, 5.63], [6.1, 9.25, 9.34], [4.51, 5.47, 5.6], [2.51, 9.5, 5.61], [5.82, 8.36, 1.51], [1.03, 5.86, 9.62], [0.02, 3.9, 8.4], [5.52, 11.21, 2.89], [8.59, 6.75, 8.09], [8.41, 10.55, 10.61], [7.98, 10.79, 4.43], [0.22, 10.49, 3.32], [0.75, 10.04, 10.29], [3.19, 11.2, 11.16], [7.24, 8.2, 6.68], [4.96, 2.39, 0.15], [8.33, 0.77, 8.25], [7.82, 5.71, 2.19], [5.38, 0.61, 9.08], [6.7, 2.84, 9.32], [6.06, 5.51, 8.45], [2.34, 0.78, 4.58], [0.52, 0.62, 0.96], [2.64, 1.89, 9.44], [10.71, 6.16, 6.93]], "Zr": [[4.05, 5.31, 7.57], [3.89, 10.71, 4.44], [4.72, 2.54, 9.37], [6.88, 9.65, 3.38], [2.69, 6.24, 4.42], [0.43, 5.19, 0.41], [7.08, 3.94, 7.48], [8.97, 6.88, 5.99], [4.34, 10.21, 9.76], [6.72, 7.41, 8.59], [2.83, 8.52, 7.42], [7.68, 4.36, 4.09], [1.47, 0.73, 2.8], [3.86, 3.97, 1.36], [7.38, 0.8, 9.95], [10.12, 2.69, 9.61], [1.02, 8.04, 10.05], [0.44, 9.4, 4.94], [5.74, 7.25, 5.43], [0.71, 4.73, 6.57], [7.14, 9.15, 0.05], [1.22, 0.6, 10.56], [10.83, 3.85, 3.8], [5.98, 6.43, 2.3], [1.83, 3.83, 9.5], [4.46, 0.54, 1.28], [10.22, 5.86, 8.95]]}}, "density": {"method": "The volume that VASP's r²SCAN+rVV10 gave after the learned potential's quench.", "known_error": "It was 4% from the measured density (root mean square) in 45 oxide glasses and dense films.", "g_per_cm3": 5.31}, "thermal_conductivity": {"method": "Calculated by the harmonic theory of Allen and Feldman, in r²SCAN+rVV10 without spin, by our plane-wave PAW DFT code. That relaxed the cell's atoms again at its volume, to 0.003 eV/Å, and found its force constants by perturbation theory, at 500 eV and Γ. They were interpolated to 4×4×4 wavevectors, with the long-ranged forces of the Born charges. A mode's diffusivity sums its couplings to the others by the heat flux, and we gave that sum's delta function a Gaussian's standard deviation of 1 meV, which is four spacings of the lower half of the modes. The modes have Bose–Einstein statistics, and the structure is frozen at every temperature. Anharmonicity, the long free paths of sound waves, any electrons' heat and a film's interfaces are left out.", "known_error": "It usually reads low, and it failed its check on films. For about 55 bulk oxide glasses at room temperature, it gave a median 0.8 of the measured value, and 0.65 to 1.1 for eight in ten. About a quarter of those were measured as diffusivities, which we multiplied by our own heat capacities. For 19 oxide and nitride films the median was 0.8 too, but that range was 0.5 to 1.6, and it predicted the changes between one laboratory's films no better than assuming none. In–Zn and In–Ga–Zn oxides read 0.45 to 0.75, and no oxide of Hf or Zr could be checked. Other temperatures are nearly unchecked, and the cold values can be much lower still, as Si₃N₄'s was at 100 K.", "at_300_k_w_per_m_k": 0.772, "along_x_y_and_z_at_300_k_w_per_m_k": [0.778, 0.759, 0.779], "by_temperature_w_per_m_k": {"100 K": 0.397, "150 K": 0.546, "200 K": 0.651, "250 K": 0.722, "300 K": 0.772, "400 K": 0.832, "500 K": 0.864, "600 K": 0.883}}, "dielectric_response": {"method": "Perturbation theory in r²SCAN+rVV10 by our DFT code, on a shifted 2×2×2 mesh, with the ions' part from the harmonic modes at Γ. One soft mode can dominate that part in a cell.", "known_error": "These weren't themselves checked against measurements. In 356 oxide cells both constants were a median 2% above those of a method in VASP, whose static constant erred by about 25% against measured oxides. That one was 1.6 to 1.8 times too high for five of nine films with much La or Zr, and only 0.4 to 0.6 of the four highest measured constants, those of Nb₂O₅, SrTa₂O₆, LaLuO₃ and a bismuth borate.", "electronic_dielectric_constant": 4.13, "static_dielectric_constant": 20.4, "mean_born_charges_e": {"Ba": 2.83, "O": -2.51, "Zr": 4.91}}, "run_times": ["r²SCAN+rVV10 relaxation, perturbation theory with a field and Allen–Feldman sums in our DFT code (99 atoms): 559 s on 16 vCPUs (AMD EPYC)."]}